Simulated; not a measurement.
{"formula": "Pt5InAs", "space_group": "P4/mmm", "property": "relaxed structure and formation energy", "method": {"name": "r²SCAN", "program": "our DFT code", "known_error": "On alloys and other crystals with few anions or none in our tests, it missed measured formation enthalpies by 0.05 eV per atom and volumes by 1.5% on average."}, "notes": ["A learned potential took the relaxation's first steps, and DFT finished it. No distortion of lower symmetry was looked for, except any that an order of spins or orbitals brings, so the crystal may be unstable against one.", "The values with spin–orbit coupling rest on a further run, with no atom moved. All the others leave it out. In our tests on six compounds, our DFT code and VASP differed by 0.01 eV per atom on average in the coupling's effect on the formation energy.", "The hull is built from a list of measured and predicted phases of these elements, in the same method. Most of those were relaxed by a learned potential and then loosely by DFT, which in a few left the potential's cell as it was.", "In our tests the cohesive energies of 22 transition metals missed by 0.4 eV per atom on average, and a compound carries its elements' errors in proportion.", "The states at the Fermi level are averaged over about 0.1 eV.", "A label such as Pt1 counts that element's sites, in the structure's order.", "Our list of phases has no other structure of this formula, so none was compared."], "values": {"formation_energy_eV_per_atom": -0.402, "energy_above_hull_meV_per_atom": 0, "cohesive_energy_eV_per_atom": 5.21, "band_gap_eV": 0.0, "states_at_fermi_level_per_eV_per_atom": 0.14, "unenhanced_sommerfeld_coefficient_mJ_per_K2_per_mol_of_atoms": 0.32, "density_g_per_cm3": 16.84, "volume_Å3_per_atom": 16.41, "magnetic_order": "none", "formation_energy_with_spin_orbit_eV_per_atom": -0.355, "band_gap_with_spin_orbit_eV": 0.0, "states_at_fermi_level_with_spin_orbit_per_eV_per_atom": 0.14, "dimensions_of_bonding": 3, "is_polar": false, "nearest_neighbours_Å": {"Pt–As": 2.52, "Pt–In": 2.84}, "neighbours": {"Pt1": "4 In at 2.84 Å and 8 Pt at 2.86 Å [cuboctahedron]", "Pt2": "2 As at 2.52 Å (106° apart), 7 Pt (4 at 2.84, 2 at 2.86 and 1 at 3.04 Å) and 2 In at 2.86 Å", "In": "12 Pt (4 at 2.84 and 8 at 2.86 Å) [cuboctahedron]", "As": "8 Pt at 2.52 Å [AsPt₈ cube]"}, "lowest_mixture_of_other_formulas": [{"formula": "Pt8In2As", "space_group": "P4/mmm", "share_of_atoms": 0.786, "formation_energy_eV_per_atom": -0.416, "structure_is_from": "the Materials Project"}, {"formula": "Pt5As2", "space_group": "C2/c", "share_of_atoms": 0.188, "formation_energy_eV_per_atom": -0.269, "structure_is_by_analogy": true}, {"formula": "PtAs2", "space_group": "Pa-3", "share_of_atoms": 0.027, "formation_energy_eV_per_atom": -0.592, "structure_is_from": "the Materials Project"}], "energy_above_that_mixture_meV_per_atom": -9}, "structure": {"cell": {"a": 4.021, "c": 7.105}, "sites": [["Pt", "1a", 0, 0, 0], ["Pt", "4i", 0, 0.5, 0.2857], ["In", "1c", 0.5, 0.5, 0], ["As", "1b", 0, 0, 0.5]], "relaxed_in": "r²SCAN", "before_relaxation": {"source": "a calculated one from the Materials Project", "space_group": "P4/mmm", "cell": {"a": 4.028, "c": 7.101}, "sites": [["Pt", "1a", 0, 0, 0], ["Pt", "4i", 0, 0.5, 0.2858], ["In", "1c", 0.5, 0.5, 0], ["As", "1b", 0, 0, 0.5]]}}, "notes_on_the_results": {"notes": ["The formation energy is relative to fcc Pt, tetragonal In and black As (not its usual form).", "The relaxed crystal is itself among the listed phases, one from the Materials Project, and the Materials Project or the COD lists a sample in its space group.", "No lower state came from starting with parallel spins.", "Its electrons could fill whole bands, but these overlap the next by at least 1.18 eV."]}, "run_times": {"relaxation_and_ground_state": ["Our DFT code, r²SCAN single point, 5 runs (7 atoms): from 3 s (294 k-points, light settings) to 19 s (294 k-points, spin-polarised, light settings) on 4 vCPUs (AMD EPYC), summing to 49 s.", "Our DFT code, r²SCAN relaxation (7 atoms, 384 k-points, 5 steps): 20 s on 4 vCPUs (AMD EPYC).", "Our DFT code, r²SCAN single point with band energies (7 atoms, 384 k-points, bands at 175 k-points): 11 s on 4 vCPUs (AMD EPYC).", "Our DFT code, r²SCAN single point with density of states (7 atoms, 144 k-points, 1,152-point k-mesh for the density of states): 12 s on 4 vCPUs (AMD EPYC).", "Our DFT code, r²SCAN+SOC single point with density of states (7 atoms, 144 k-points, 1,152-point k-mesh for the density of states): 47 s on 16 vCPUs (Intel Xeon).", "Together these used 19 vCPU-minutes."]}}